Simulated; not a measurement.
{"formula": "K3ScCr2S6", "space_group": "C2/m", "property": "magnetocrystalline anisotropy and orbital moments", "method": {"name": "r²SCAN with spin–orbit coupling, in the projected form, by second variation", "program": "dft", "known_error": "On insulators with first-row d³ or high-spin d⁵ ions in our tests, it missed the measured anisotropy by up to 0.35 meV per magnetic atom. On eight of those in the DFT code, second variation missed by up to 0.13 meV, which was half of that crystal's measured value, and gave the wrong sign for one with a tiny anisotropy. r²SCAN has no unique form for spins that can tilt. On 60 random magnets with small cells, in the DFT code but with older PAW data and coarser k-meshes, the spin–orbit part in its multicollinear form, which we trust less, differed from the projected form's by a median of 21%, and had the other sign for 6. In the projected form, second variation came within 10% of self-consistent runs for 56 of the 58 of those that had both."}, "notes": ["These values belong to the calculated collinear order, which may well not be the real one, and another order would have others.", "The anisotropy is for 0 K, and includes the dipolar energy. We haven't tested the orbital moments against measurements.", "An element's sites are numbered as they come in the structure.", "The remaining notes are on the crystal's structure and ground state.", "r²SCAN can choose the wrong magnetic order, or give one to a crystal that really has none."], "caution": "Some of these results are doubtful; see the notes after them.", "structure": {"cell": {"a": 6.406, "b": 11.095, "c": 7.492, "beta": 106.6}, "sites": [["K", "2a", 0, 0, 0], ["K", "4g", 0, 0.337, 0], ["Sc", "2d", 0, 0.5, 0.5], ["Cr", "4h", 0, 0.1668, 0.5], ["S", "4i", 0.2135, 0, 0.6832], ["S", "8j", 0.2354, 0.3261, 0.6843]], "relaxed_in": "r²SCAN", "starting_structure": "a calculated one from the Alexandria database"}, "values": {"anisotropy_constant_MJ_per_m3": 0.0019, "anisotropy_energy_meV_per_magnetic_atom": 0.0015, "easy_axis": "[0.47 0 1]", "hard_axis": "b", "direction_is_clear_of_the_known_error": false, "spin_magnetisation_T": 0.27, "orbital_moments_μB": {"spins along [0.47 0 1]": {"Cr": -0.018}, "spins along [1 0 −0.11]": {"Cr": -0.017}}}, "ground_state": {"method": "r²SCAN", "program": "dft", "energy_above_hull_meV_per_atom": 19, "magnetic_order": "ferromagnetic", "kind_of_order_is_decided_in_this_method": false}, "notes_on_the_results": {"notes": ["Spin–orbit coupling is added to the collinear state by second variation. In r²SCAN the spin moments within atomic spheres are Cr 2.82, S1 −0.04, S2 −0.04 μB. Without spin–orbit coupling, and on a rough k-mesh, the gap is about 2.0 eV.", "The easiest direction comes out as [0.47 0 1]. Spins along [1 0 −0.11] cost 0.0015 meV per magnetic atom more, and along b, the hardest, 0.0020. The barrier between the first two is K = 0.0019 MJ/m³, to within about 0.0002 from the k-points and their smearing. K is less than semilocal functionals usually miss by in an insulator, so which direction is easier isn't settled.", "In meV per magnetic atom, the energy along [1 0 −0.11] less that along [0.47 0 1] is made of +0.0245 from spin–orbit coupling in second variation and −0.0230 from the dipolar fields between the atoms (without a sample's shape). Half the change in each element's spin–orbit energy is K −0.0008, Sc −0.0006, Cr +0.0245, S +0.0014. That splits what two elements cause together equally between them, and would add up to the first part if second order were exact.", "Orbital moments are means over a site's atoms, projected on orthogonalised (Löwdin) atomic orbitals, in second variation, and positive where parallel to the atom's spin.", "The anisotropy field 2|K|/M would be 0.0174 T and the hardness 0.18, but no field, magnetic hardness or energy product is given as a value, since K's sign isn't settled.", "The dipolar part is summed over the spin density of the run without spin–orbit coupling. It leaves out each atom's field on itself, taking an atom to be all the points that lie nearest to it. With touching spheres as the atoms, it would be −0.0214 meV per magnetic atom, in place of −0.0230.", "In its projected form, r²SCAN sees the spin density only along the direction that is being tested, so a tilt of the spins away from that direction has no exchange field.", "The finest k-mesh has 288 points, with a smearing of 0.05 eV. The directions are compared by their free energies at that smearing. The PAW data and the cutoff, of 528 eV, are the defaults of the DFT code.", "The remaining notes are on the crystal's structure and ground state.", "The magnetic order is undecided, since the lowest states are too close to rank with confidence.", "The gap depends on the order: in r²SCAN and on the same k-points, another state, with opposed spins and no net moment, has a gap that is 0.09 eV wider.", "Without a U, the gap in r²SCAN of a compound with moments on an open d shell can be several times too narrow."]}, "run_times": {"this_property": ["r²SCAN single point (12 atoms, 36 k-points, spin-polarised): 25 s on 4 vCPUs (Intel Xeon).", "NumPy and SciPy, dipolar sum over the spin density: 12 s on 4 vCPUs (Intel Xeon).", "r²SCAN single point with force-theorem magnetic anisotropy, continued from the converged state, 2 runs (12 atoms, 36 k-points, spin-polarised): 50 s and 2.7 min (288-point k-mesh for the non-self-consistent bands) on 4 vCPUs (Intel Xeon).", "Together these used 17 vCPU-minutes."]}}